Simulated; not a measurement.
{"formula": "C24H16Mo3N4O9", "space_group": "C2", "property": "relaxed structure and formation energy", "method": {"name": "r²SCAN+rVV10", "program": "dft", "known_error": "On molecular and organic crystals with hydrogen in our tests, none with a Hubbard U, it put 14 formation energies 0.1 eV per atom below their measured enthalpies, and made volumes 5% too small, on average. Its competing phases and elements may have used one too. Put on one zero, their energies agreed within 0.13 meV per atom in nine of ten, but about one magnetic run in fifty ended in another state."}, "notes": ["The hull is built from a list of measured and predicted phases of these elements, in the same method. Most of those were relaxed by a learned potential and then loosely by DFT, which in a few left the potential's cell as it was.", "In our tests the cohesive energies of 22 transition metals missed by 0.4 eV per atom on average, and a compound carries its elements' errors in proportion.", "The formation energy leaves out zero-point energy, which matters with so much hydrogen.", "An organic compound can lie far above the hull and still keep, since its bonds change only over high barriers.", "The groups are judged by their atoms' distances, and leave out bonds to metals.", "A label such as N1 counts that element's sites, in the structure's order.", "The formation energy is relative to N₂ molecules, H₂ molecules, bcc Mo, graphite and O₂ molecules.", "Our list of phases has no other structure of this formula, so none was compared.", "The gap in r²SCAN+rVV10 is typically 20 to 30% too narrow, by our tests."], "structure": {"cell": {"a": 14.959, "b": 9.612, "c": 10.152, "beta": 118.85}, "sites": [["N", "4c", 0.0271, 0, 0.3574], ["N", "4c", 0.155, 0.8698, 0.763], ["H", "4c", 0.0472, 0.4016, 0.3564], ["H", "4c", 0.0916, 0.5751, 0.0828], ["H", "4c", 0.0947, 0.3122, 0.0907], ["H", "4c", 0.1429, 0.416, 0.7672], ["H", "4c", 0.1834, -0.0059, 0.4609], ["H", "4c", 0.2045, 0.25, 0.4699], ["H", "4c", 0.1911, 0.7968, 0.1355], ["H", "4c", 0.2409, 0.6907, 0.8135], ["Mo", "2a", 0, 0.9505, 0], ["Mo", "4c", 0.0027, 0.7585, 0.3167], ["C", "4c", 0.0423, 0.289, 0.3577], ["C", "4c", 0.0546, 0.2262, 0.7045], ["C", "4c", 0.0582, 0.0795, 0.7022], ["C", "4c", 0.1174, 0.0621, 0.4161], ["C", "4c", 0.1283, 0.2068, 0.4189], ["C", "4c", 0.1475, 0.3036, 0.7658], ["C", "4c", 0.1546, 0.0104, 0.7634], ["C", "4c", 0.1623, 0.5167, 0.1262], ["C", "4c", 0.1634, 0.3737, 0.1298], ["C", "4c", 0.2388, 0.2375, 0.8199], ["C", "4c", 0.2433, 0.8033, 0.8147], ["C", "4c", 0.2451, 0.0897, 0.8201], ["O", "2b", 0, 0.7592, 0.5], ["O", "4c", 0.0303, 0.836, 0.8842], ["O", "4c", 0.0556, 0.6031, 0.7575], ["O", "4c", 0.1032, 0.0541, 0.1076], ["O", "4c", 0.1304, 0.7377, 0.3786]], "relaxed_in": "r²SCAN+rVV10", "before_relaxation": {"source": "a measured one from the Crystallography Open Database", "space_group": "C2", "cell": {"a": 14.952, "b": 9.691, "c": 10.306, "beta": 118.11}, "sites": [["N", "4c", 0.0278, 0, 0.3538], ["N", "4c", 0.1517, 0.866, 0.7659], ["H", "4c", 0.0454, 0.3794, 0.356], ["H", "4c", 0.1036, 0.55, 0.0841], ["H", "4c", 0.1093, 0.3163, 0.0873], ["H", "4c", 0.1479, 0.39, 0.766], ["H", "4c", 0.1749, 0.0091, 0.4495], ["H", "4c", 0.1897, 0.2456, 0.4562], ["H", "4c", 0.2032, 0.7797, 0.1436], ["H", "4c", 0.2386, 0.7031, 0.8218], ["Mo", "2a", 0, 0.9368, 0], ["Mo", "4c", 0.0073, 0.7594, 0.3239], ["C", "4c", 0.0403, 0.2838, 0.356], ["C", "4c", 0.0554, 0.2211, 0.7038], ["C", "4c", 0.058, 0.0765, 0.7038], ["C", "4c", 0.1164, 0.0626, 0.4105], ["C", "4c", 0.126, 0.2046, 0.4144], ["C", "4c", 0.1487, 0.2941, 0.7645], ["C", "4c", 0.1533, 0.0047, 0.7656], ["C", "4c", 0.1656, 0.5045, 0.1218], ["C", "4c", 0.1692, 0.3668, 0.1237], ["C", "4c", 0.2372, 0.2286, 0.8192], ["C", "4c", 0.2391, 0.7991, 0.8208], ["C", "4c", 0.2423, 0.0811, 0.8218], ["O", "2b", 0, 0.7707, 0.5], ["O", "4c", 0.0181, 0.8267, 0.8741], ["O", "4c", 0.0487, 0.6045, 0.7414], ["O", "4c", 0.1037, 0.037, 0.0893], ["O", "4c", 0.133, 0.7359, 0.3894]]}}, "values": {"formation_energy_eV_per_atom": -0.429, "energy_above_hull_meV_per_atom": 193, "cohesive_energy_eV_per_atom": 5.52, "band_gap_eV": 2.7, "gap_is_direct": false, "least_direct_gap_eV": 2.73, "density_g_per_cm3": 2.06, "volume_Å3_per_atom": 11.42, "magnetic_order": "none", "covalent_groups_of_non_metals_per_formula_unit": {"C12H8N2": 2}, "dimensions_of_bonding": 1, "is_polar": true, "nearest_neighbours_Å": {"H–C": 1.08, "N–C": 1.33, "C–C": 1.36, "Mo–O": 1.71}, "neighbours": {"N1 and N2": "2 C at 1.33 to 1.35 Å (119° apart) and 1 Mo at 2.35 to 2.36 Å", "H1, H2, H3, H4, H5, H6, H7 and H8": "1 C at 1.08 to 1.09 Å", "Mo1": "4 O (2 at 1.72 and 2 at 1.82 Å) [MoO₄ tetrahedron]", "Mo2": "4 O (2 at 1.71, 1 at 1.88 and 1 at 2.00 Å) and 2 N at 2.35 and 2.36 Å [MoO₄N₂ octahedron, uneven bonds, angles 70 to 108°]", "C1, C5, C6, C8, C9 and C10": "1 H at 1.08 to 1.09 Å and 2 C at 1.36 to 1.43 Å (C–C–C 119 to 121°)", "C2 and C12": "3 C at 1.41 to 1.43 Å", "C3 and C7": "1 N at 1.35 Å and 2 C at 1.41 to 1.43 Å", "C4 and C11": "1 H at 1.08 Å, 1 N at 1.33 Å and 1 C at 1.40 Å (N–C–C 122 to 123°)", "O1": "2 Mo at 1.88 Å (180° apart)", "O2": "2 Mo at 1.82 and 2.00 Å (150° apart)", "O3, O4 and O5": "1 Mo at 1.71 to 1.72 Å"}, "shortest_distances_of_other_pairs_Å": {"Mo–Mo": 3.69}, "lowest_mixture_of_other_formulas": [{"formula": "(NH4)2MoO4", "space_group": "P2_1/c", "share_of_atoms": 0.469, "formation_energy_eV_per_atom": -1.036, "structure_is_from": "the Materials Project"}, {"formula": "C", "share_of_atoms": 0.422}, {"formula": "MoO2", "space_group": "P2_1/c", "share_of_atoms": 0.054, "formation_energy_eV_per_atom": -2.156, "structure_is_from": "the Materials Project"}, {"formula": "CH4", "space_group": "I-43m", "share_of_atoms": 0.034, "formation_energy_eV_per_atom": -0.258, "structure_is_from": "the Materials Project"}, {"formula": "MoN2H2", "space_group": "R3m", "share_of_atoms": 0.022, "formation_energy_eV_per_atom": -0.564, "structure_is_from": "our own calculations"}], "energy_above_that_mixture_meV_per_atom": 193}, "measured": ["Measured at an unlisted temperature: a = 14.952 Å, b = 9.691 Å, c = 10.306 Å and β = 118.11° (Zhou and Bi, Zeitschrift für Kristallographie - New Crystal Structures 221, 503, 2006; COD 8102067). The relaxed volume is 2.9% smaller. In the measured cell, the relaxed fractional coordinates put every atom within 0.26 Å of its measured place."], "notes_on_the_results": {"notes": ["DFT reaches this structure both by itself and after a learned potential has taken the relaxation's first steps. No distortion of lower symmetry was looked for, except any that an order of spins or orbitals brings, so the crystal may be unstable against one.", "Through its 4 O, Mo1 shares corners with 2 Mo (Mo–O–Mo 150°). Through its 2 N and 4 O, Mo2 shares corners with 2 Mo (Mo–O–Mo 150 to 180°). That count leaves out C.", "The strongest bonds, judged by their lengths, form chains, and the shortest contact between those is H–O at 2.19 Å. Between atoms other than H it is C–O at 3.14 Å.", "No moments survive from a start with parallel spins.", "The band gap is indirect, from the zone-boundary point k = (1, 0, 0) to the zone-boundary point k = (0, 0, 0.5). The least direct gap lies at the zone-boundary point k = (0, 0, 0.5). Here k is in the reciprocal axes of the conventional cell."]}, "run_times": {"relaxation_and_ground_state": ["The learned potential PET-MAD, first guess at the structure, which DFT may not use (56 atoms): 39 s on 4 vCPUs (AMD EPYC).", "r²SCAN+rVV10 single point, 2 runs (56 atoms, 18 k-points, spin-polarised): 17 to 27 s each on 16 vCPUs (AMD EPYC).", "r²SCAN+rVV10 relaxation, 5 runs (56 atoms): from 14 s (18 k-points, 2 steps) to 72 s (18 k-points, 13 steps) on 16 vCPUs (AMD EPYC), summing to 3.0 min.", "r²SCAN+rVV10 single point with band energies, 3 runs (56 atoms, 18 k-points): from 16 s (bands at 10 k-points) to 42 s (bands at 55 k-points) on 16 vCPUs (AMD EPYC), summing to 85 s.", "Together these used 84 vCPU-minutes."]}}